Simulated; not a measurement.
{"formula": "Y3Al5O12", "space_group": "Ia-3d", "property": "thermal expansion", "method": {"name": "the quasi-harmonic approximation to first order (Grüneisen's relation), by finite displacements in r²SCAN", "program": "The DFT code for the forces and stresses, with our own scripts for the phonons and their sums", "known_error": "In our test of r²SCAN on 31 insulators without moments, mostly simple and all bonded in three dimensions, the mean coefficient near 300 K was typically 9% from the measured one, and nine in ten were within 20%."}, "notes": ["The phonons are frozen waves at one special wavevector, in a supercell of 160 atoms, with the crystal pulled and pushed by up to 0.8%.", "The modes and the stiffness are kept as at 0 K, so above 300 K a real crystal's coefficient usually rises further than these do.", "The full quasi-harmonic approximation, which lets the crystal soften as it swells and here, as a simplification, takes each frequency as a straight line in the strain, tends to overshoot in insulators.", "In our test, a finer set of wavevectors typically moved the Grüneisen parameter of a group of modes by under 0.1, but by up to 0.4, and its mean frequency by up to 6%.", "The listed modes are at the volume of 0 K, and their Grüneisen parameters are for pressure from all sides. A single mode's is less sure than a group's, above all at a low frequency.", "Left out are defects, melting and other changes of phase, and any anharmonicity beyond the modes' shift with strain.", "A mean coefficient is over the directions, and at one temperature unless a range is named. The bulk moduli are Reuss's bound. Those at 0 and 300 K are the static lattice's at those temperatures' volumes, so they have only the softening that comes from swelling. The modes are grouped by frequency, and their Grüneisen parameters are weighted by heat capacity. Those, the thermal pressures and any compliances are at the volume of 0 K with zero-point motion, and the mean coefficient is the thermal pressure over three times the modulus there.", "The remaining notes are on the crystal's structure and ground state.", "The gap in r²SCAN is typically 20 to 30% too narrow, by our tests."], "structure": {"cell": {"a": 12.01}, "sites": [["Y", "24c", 0.125, 0, 0.25], ["Al", "16a", 0, 0, 0], ["Al", "24d", 0.375, 0, 0.25], ["O", "96h", 0.0307, 0.0504, 0.6489]], "relaxed_in": "r²SCAN", "starting_structure": "a measured one from the Crystallography Open Database"}, "values": {"mean_linear_expansion_at_300_K_1e-6_per_K": 6.5, "mean_linear_expansion_by_temperature_1e-6_per_K": {"100 K": 2.2, "200 K": 4.9, "300 K": 6.5, "400 K": 7.4, "500 K": 7.9, "700 K": 8.4, "1000 K": 8.7, "1300 K": 8.8}, "mean_linear_expansion_from_300_to_1000_K_1e-6_per_K": 8.1, "fully_quasi_harmonic_expansion_at_300_K_1e-6_per_K": 6.7, "mean_gruneisen_parameter_at_300_K": 1.34, "mean_frequency_by_third_of_the_modes_cm-1": {"lowest": 217, "middle": 405, "highest": 671}, "gruneisen_parameter_by_third_of_the_modes": {"lowest": 1.6, "middle": 1.2, "highest": 1.1}, "part_of_mean_expansion_by_third_of_the_modes_1e-6_per_K": {"lowest": 3.4, "middle": 2.0, "highest": 1.1}, "thermal_pressure_at_300_K_MPa_per_K": 3.6, "zero_point_swelling_percent_of_volume": 0.78, "volume_at_300_K_Å3_per_atom": 10.95, "density_at_300_K_g_per_cm3": 4.5, "static_bulk_modulus_GPa": 187, "bulk_modulus_at_0_K_GPa": 182, "bulk_modulus_at_300_K_GPa": 180, "heat_capacity_at_constant_pressure_at_300_K_J_per_K_mol_atoms": 17.6, "specific_heat_at_300_K_J_per_g_K": 0.593, "calculated_wavevectors": [{"at": "H", "modes_as_cm-1_and_gruneisen_parameter": [[114, 1.8], [114, 1.8], [114, 0.9], [114, 0.9], [114, 0.9], [114, 0.9], [114, 0.9], [114, 0.9], [116, 1.9], [116, 1.9], [116, 1.9], [116, 1.9], [146, 2.5], [146, 2.5], [146, 2.5], [146, 2.5], [146, 2.5], [146, 2.5], [151, 2.2], [151, 2.2], [151, 2.2], [151, 2.2], [182, 1.93], [182, 1.93], [182, 1.93], [182, 1.93], [185, 1.64], [185, 1.64], [185, 1.64], [185, 1.64], [185, 1.64], [185, 1.64], [207, 2.63], [207, 2.63], [213, 1.17], [213, 1.17], [213, 1.17], [213, 1.17], [213, 1.17], [213, 1.17], [224, 1.19], [224, 1.19], [224, 1.19], [224, 1.19], [224, 1.19], [224, 1.19], [247, 1.26], [247, 1.26], [263, 1.22], [263, 1.22], [263, 1.22], [263, 1.22], [270, 1.39], [270, 1.39], [270, 1.39], [270, 1.39], [270, 1.39], [270, 1.39], [271, 1.91], [271, 1.91], [284, 1.26], [284, 1.26], [284, 1.26], [284, 1.26], [284, 1.26], [284, 1.26], [288, 1.57], [288, 1.57], [288, 1.57], [288, 1.57], [288, 1.57], [288, 1.57], [303, 1.63], [303, 1.63], [303, 1.63], [303, 1.63], [303, 1.63], [303, 1.63], [322, 1.59], [322, 1.59], [322, 1.59], [322, 1.59], [322, 1.59], [322, 1.59], [325, 0.8], [325, 0.8], [330, 1.5], [330, 1.5], [330, 1.5], [330, 1.5], [352, 1.35], [352, 1.35], [352, 1.35], [352, 1.35], [352, 1.35], [352, 1.35], [367, 1.35], [367, 1.35], [367, 1.35], [367, 1.35], [367, 1.35], [367, 1.35], [376, 0.52], [376, 0.52], [384, 0.89], [384, 0.89], [384, 0.89], [384, 0.89], [394, 0.99], [394, 0.99], [394, 0.99], [394, 0.99], [394, 0.99], [394, 0.99], [403, 1.01], [403, 1.01], [403, 1.01], [403, 1.01], [403, 1.01], [403, 1.01], [414, 1.1], [414, 1.1], [414, 1.1], [414, 1.1], [414, 1.1], [414, 1.1], [416, 0.89], [416, 0.89], [416, 0.89], [416, 0.89], [423, 1.0], [423, 1.0], [430, 1.37], [430, 1.37], [430, 1.37], [430, 1.37], [430, 1.37], [430, 1.37], [438, 1.25], [438, 1.25], [438, 1.25], [438, 1.25], [438, 1.25], [438, 1.25], [453, 1.62], [453, 1.62], [453, 1.62], [453, 1.62], [461, 1.58], [461, 1.58], [470, 0.99], [470, 0.99], [470, 0.99], [470, 0.99], [470, 0.99], [470, 0.99], [493, 1.03], [493, 1.03], [493, 1.03], [493, 1.03], [493, 1.03], [493, 1.03], [534, 0.86], [534, 0.86], [534, 0.86], [534, 0.86], [534, 0.86], [534, 0.86], [544, 0.82], [544, 0.82], [544, 0.82], [544, 0.82], [546, 0.72], [546, 0.72], [546, 0.72], [546, 0.72], [546, 0.72], [546, 0.72], [560, 1.03], [560, 1.03], [564, 1.07], [564, 1.07], [564, 1.07], [564, 1.07], [564, 1.07], [564, 1.07], [602, 0.88], [602, 0.88], [602, 0.88], [602, 0.88], [602, 0.88], [602, 0.88], [678, 1.52], [678, 1.52], [678, 1.52], [678, 1.52], [697, 1.38], [697, 1.38], [697, 1.38], [697, 1.38], [702, 1.32], [702, 1.32], [702, 1.32], [702, 1.32], [702, 1.32], [702, 1.32], [714, 1.41], [714, 1.41], [714, 1.41], [714, 1.41], [714, 1.41], [714, 1.41], [736, 1.18], [736, 1.18], [736, 1.18], [736, 1.18], [736, 1.18], [736, 1.18], [753, 1.1], [753, 1.1], [753, 1.1], [753, 1.1], [753, 1.1], [753, 1.1], [763, 1.25], [763, 1.25], [793, 1.19], [793, 1.19], [793, 1.19], [793, 1.19], [793, 1.19], [793, 1.19], [811, 1.13], [811, 1.13], [844, 1.08], [844, 1.08], [844, 1.08], [844, 1.08], [844, 1.08], [844, 1.08]]}]}, "measured": ["The measured bulk modulus is 185 GPa, at room temperature, on a single crystal (quoted by Santonocito et al., Scientific Reports, 2024).", "The measured heat capacity is 17.9 J/(K·mol of atoms) (quoted by Swanson, thesis, 2021).", "Measured: Grüneisen parameter 1.3 (bcc, high-temperature value, thermal expansion).", "Measured: Grüneisen parameter 1.3 (bcc, high-temperature limit, thermal expansion data).", "Measured: bulk modulus 186 GPa (garnet).", "Measured: bulk modulus 187 GPa (garnet).", "Measured: bulk modulus 178.2 GPa (ceramic).", "Measured: density 4.56 g/cm³ (garnet, cubic).", "Measured: density 4.58 g/cm³ (garnet, single crystal).", "Measured: density 4.55 g/cm³ (cubic, synthetic).", "Measured: heat capacity 18 J/(K·mol of atoms) (garnet, single crystal, 300 K).", "Measured: heat capacity 348 J/(mol K) (garnet, single crystal, 298 K).", "Measured: heat capacity 358 J/(mol K) (garnet, ceramic, 298 K).", "Measured: linear thermal expansion coefficient 6.9 10⁻⁶/K (310 K).", "Measured: linear thermal expansion coefficient 8.2 10⁻⁶/K (garnet, single crystal, laser rod material).", "Measured: volume 10.82 Å³/atom (296 K, diffraction).", "Measured: volume 10.80 Å³/atom (293 K, diffraction)."], "ground_state": {"method": "r²SCAN", "program": "dft", "energy_above_hull_meV_per_atom": 0, "magnetic_order": "none"}, "notes_on_the_results": {"notes": ["The wavevectors were chosen by the learned potentials PET-OMAD and PET-MAD, which give 7.5 and 6.8 × 10⁻⁶/K for the mean coefficient, on structures that the potentials relaxed and DFT didn't. In our tests on smaller cells such a set typically missed a denser one's mean coefficient by 1%, and one time in ten by 4%.", "No mode at these wavevectors has a negative Grüneisen parameter.", "In DFT the crystal has no imaginary mode at the wavevectors that were calculated for these numbers, near the volume that zero-point motion gives it. It is stable throughout the zone in the learned potentials PET-OMAD, PET-MAD and PET-OMat, on structures that the potentials relaxed and DFT didn't.", "A separate calculation of its harmonic spectrum, by frozen waves, found no imaginary mode at its own wavevectors."]}, "run_times": {"this_property": ["The learned potential PET-OMAD, relaxation, and quasi-harmonic phonons in supercells (80-atom unit cell): 2.5 min on 16 vCPUs (AMD EPYC).", "The learned potential PET-MAD, relaxation, and quasi-harmonic phonons in supercells (80-atom unit cell): 3.8 min on 16 vCPUs (AMD EPYC).", "The learned potential PET-OMat, relaxation, and quasi-harmonic phonons in supercells (80-atom unit cell): 2.5 min on 16 vCPUs (AMD EPYC).", "r²SCAN single point, 24 runs: from 7 s (80 atoms, 3×3×3 k-mesh) to 62 s (160 atoms, 8 k-points) on 16 vCPUs (AMD EPYC), summing to 13 min.", "Together these used 5.8 vCPU-hours."]}}